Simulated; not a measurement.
{"formula": "Pd6PtGe", "space_group": "Cmmm", "property": "electric field gradients and quadrupole couplings", "method": {"name": "r²SCAN", "program": "our DFT code", "known_error": "These runs use's own PAW data, which differ from the ground state's."}, "notes": ["The gradients are for atoms at rest. Vzz is the tensor's principal value of largest size. A coupling is the size of eQVzz/h, for the isotope's tabulated quadrupole moment Q (Stone, IAEA, INDC(NDS)-0833, 2021). A site's number counts its element's sites in the structure's order.", "Spin–orbit coupling is left out, which can move the gradients at and beside Pt. In our tests it moved some heavy elements' by next to nothing, and Bi's in Bi₂Se₃ by over half.", "We haven't compared a gradient at Pt with measurement, so the known error doesn't cover it."], "caution": "Some of these results are doubtful; see the notes after them.", "values": {"sites": {"Pd1": {"Vzz_1e21_V_per_m2": 4.46, "asymmetry": 0.47, "isotope": "105Pd", "quadrupole_coupling_size_MHz": 71.1, "highest_NQR_line_MHz": 20.5}, "Pd2": {"Vzz_1e21_V_per_m2": -5.16, "asymmetry": 0.94, "isotope": "105Pd", "quadrupole_coupling_size_MHz": 82.4, "highest_NQR_line_MHz": 22.0}, "Pd3": {"Vzz_1e21_V_per_m2": 2.94, "asymmetry": 0.23, "isotope": "105Pd", "quadrupole_coupling_size_MHz": 46.9, "highest_NQR_line_MHz": 13.9}, "Pt": {"Vzz_1e21_V_per_m2": 2.68, "asymmetry": 0.01, "Vzz_axis": "along c"}, "Ge": {"Vzz_1e21_V_per_m2": 8.16, "asymmetry": 0.56, "isotope": "73Ge", "quadrupole_coupling_size_MHz": 38.7, "highest_NQR_line_MHz": 6.28}}}, "structure": {"cell": {"a": 7.318, "b": 8.217, "c": 3.978}, "sites": [["Pd", "4e", 0.25, 0.25, 0], ["Pd", "4h", 0.288, 0, 0.5], ["Pd", "4j", 0, 0.2224, 0.5], ["Pt", "2a", 0, 0, 0], ["Ge", "2b", 0.5, 0, 0]], "relaxed_in": "r²SCAN", "starting_structure": "a calculated one from the Alexandria database"}, "ground_state": {"method": "r²SCAN", "program": "our DFT code", "energy_above_hull_meV_per_atom": 52, "magnetic_order": "none"}, "notes_on_the_results": {"notes": ["By Löwdin's projections in our DFT code, Pt's d orbitals hold 9.02 electrons, and dxy + dx²−y² − (dxz + dyz)/2 − dz² is +0.05, with z along the axis of Vzz. These counts move charge from anions to cations, so they compare only between sites with like neighbours, and to about 0.03 electron. A positive imbalance makes Vzz more positive, but uneven p orbitals, which aren't counted, often outweigh it.", "The gradient at Pd1, Pd2, Pd3 and Pt is what is left of large parts that cancel. In our repeats of gradients over 0.3 × 10²¹ V/m² that passed our other checks, our DFT code's and VASP's sizes differed by over a quarter at 3 of 36 sites of Pd.", "At Pd1, Pd2, Pd3 and Ge, a coarser mesh of k-points may change the gradient by up to a quarter, or by 0.04 × 10²¹ V/m² where it is small.", "Where the asymmetry is near 1, Vzz's sign and axis say little."]}, "run_times": {"this_property": ["Our DFT code, r²SCAN single point with electric field gradients (8 atoms, 3,388 k-points): 3.4 min on 4 vCPUs (Intel Xeon).", "Our DFT code, r²SCAN single point with electric field gradients on a coarser k-mesh as a check (8 atoms, 1,600 k-points): 35 s on 4 vCPUs (Intel Xeon).", "Our DFT code, r²SCAN single point (8 atoms, 792 k-points): 41 s on 4 vCPUs (AMD EPYC).", "Together these used 19 vCPU-minutes."]}}